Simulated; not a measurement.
{"formula": "SbP2O6F", "space_group": "C2/c", "property": "refractive index and optical absorption", "method": {"name": "r²SCAN by independent particles, moved to HSE06's gap, without excitons, local fields, phonons or spin–orbit coupling", "program": "dft", "known_error": "In our tests on 54 crystals with direct gaps over 1.2 eV, it missed the refractive index measured below the gap by 3% on average, while Abbe numbers were about a quarter too high, and absorption near the edge was often only half the measured."}, "notes": ["Local fields would lower the index and the absorption most for light polarised perpendicular to its chains. If p, d or f levels of Sb form a band edge, spin–orbit coupling mixes them, which can shrink the spread between polarisations.", "Coordinates of k are in the reciprocal axes of the conventional cell.", "The remaining notes are on the crystal's structure and ground state.", "The gap in r²SCAN is typically 20 to 30% too narrow, by our tests."], "caution": "Some of these results are doubtful; see the notes after them.", "values": {"refractive_index_at_long_wavelengths": 1.66, "electronic_permittivity": 2.74, "refractive_index_at_589_nm": 1.68, "refractive_index_at_589_nm_by_polarisation": {"along b": 1.65, "perpendicular to the ab plane": 1.69, "along a": 1.71}, "birefringence_at_long_wavelengths": 0.058, "birefringence_at_589_nm": 0.065, "abbe_number": 38, "onset_of_direct_absorption_at_1_per_μm_eV": 5.35, "onset_above_band_gap_eV": 0.01, "onset_of_direct_absorption_at_10_per_μm_eV": 5.36, "direct_absorption_at_589_nm_per_μm": 0, "efficiency_of_an_ideal_solar_cell_0.5_μm_thick_by_direct_absorption_percent": 0.0}, "structure": {"cell": {"a": 13.266, "b": 11.79, "c": 4.379, "beta": 116.12}, "sites": [["Sb", "4e", 0, 0.2394, 0.25], ["P", "8f", 0.2348, 0.0802, 0.5316], ["O", "8f", 0.1121, 0.1094, 0.4162], ["O", "8f", 0.1782, 0.3378, 0.265], ["O", "8f", 0.2485, 0.4583, 0.7903], ["F", "4e", 0, 0.7906, 0.25]], "relaxed_in": "r²SCAN", "starting_structure": "a calculated one from the Alexandria database"}, "ground_state": {"method": "r²SCAN", "program": "dft", "energy_above_hull_meV_per_atom": 41, "magnetic_order": "none"}, "notes_on_the_results": {"notes": ["Every transition is moved up by 0.81 eV, which makes the least direct gap 5.35 eV, as in HSE06. That is also its band gap, to within 0.02 eV.", "The transition across r²SCAN's least direct gap, at a point near k = (0.76, 0, −0.51), is allowed: its Kane energy 2|p|²/m is 2.15 eV, as a mean over polarisations.", "Some polarisation reaches 1 per μm at 5.35 eV, and at 6.32 eV all of them do, a spread of 0.98 eV. The first polarisation lies nearly perpendicular to the ab plane and the last at 20° from a, 61° apart.", "Up to 12 eV, the mean ε₂, smoothed, has peaks of 1.5 at 5.6 eV, 3.7 at 6.8 eV, 1.9 at 8.7 eV and 2.5 at 10.6 eV.", "Spin–orbit coupling, which is left out, narrows the least direct gap by 0.08 eV, and may move the onsets by as much.", "The onsets share the error of HSE06's gap. In our tests on crystals other than halides to which it gave 4 to 6 eV, HSE06 missed 14 measured band gaps by 0.4 eV on average, nearly always too narrow, and 28 edges of absorption by as much, either way.", "The remaining notes are on the crystal's structure and ground state.", "The crystal's relaxation moved far from the starting structure."]}, "run_times": {"this_property": ["HSE06 single point with band energies (20 atoms, 24 k-points, bands at 3 k-points): 23 s on 16 vCPUs (AMD EPYC).", "r²SCAN single point with independent-particle optics, 2 runs (20 atoms, 75 k-points): 25 s (1 k-point for the optics, 40 empty bands) and 9.7 min (64 empty bands) on 4 vCPUs (AMD EPYC).", "Together these used 46 vCPU-minutes."]}}